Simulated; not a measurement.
{"formula": "Y2C", "space_group": "R-3m", "property": "relaxed structure and ground state", "method": {"name": "PBE0", "program": "dft", "in_general": "The crystal is relaxed with density functional theory in a plane-wave PAW code, using PBE0, a hybrid functional with a quarter of exact exchange, with spin. DFT starts from a learned potential's guess (PET-MAD or PET-OMat) where that lies near the starting structure, and from the starting structure too where the guess goes far. A few collinear magnetic orders are tried wherever a moment survives, and the relaxation keeps the starting symmetry unless such an order lowers it. All this is at 0 K, for perfectly ordered crystals, without zero-point energy, spin–orbit coupling, a Hubbard U or long-range dispersion forces. Here r²SCAN relaxes each crystal first and searches its magnetic orders. PBE0 then relaxes it again on a coarser k-mesh, and its energy is corrected to the usual mesh by the change that r²SCAN shows between the two. In HSE06, where we tested it, that leaves an error of about 2 meV per atom in an insulator, and up to 20 in a metal. Where both functionals give a crystal no moments and a gap of over 0.15 eV, and r²SCAN shows that the coarser mesh displaces its structure, that is corrected in the same way."}, "structure": {"cell": {"a": 3.631, "c": 18.157}, "sites": [["Y", "6c", 0, 0, 0.2591], ["C", "3a", 0, 0, 0]], "relaxed_in": "PBE0", "starting_structure": "a measured one from the Crystallography Open Database", "before_relaxation": {"space_group": "R-3m", "cell": {"a": 3.625, "c": 17.964}, "sites": [["Y", "6c", 0, 0, 0.2579], ["C", "3a", 0, 0, 0]]}}, "values": {"volume_Å3_per_atom": 23.03, "density_g_per_cm3": 4.56, "formation_energy_eV_per_atom": -0.374, "band_gap_eV": 0.53, "least_direct_gap_eV": 0.76, "magnetic_order": "none"}, "measured": ["Measured at an unlisted temperature: a = 3.625 Å and c = 17.964 Å (Maehlen et al., Journal of Alloys and Compounds 351, 151, 2003; COD 1531888). The relaxed volume is 1.4% larger. In the measured cell, the relaxed fractional coordinates put every atom within 0.03 Å of its measured place."], "notes_on_the_results": {"notes": ["Relaxed Y₂C: space group R-3m, 3 atoms in the primitive cell, 23.03 Å³ per atom, 4.56 g/cm³", "Neighbours: Y has 3 C at 2.49 Å and 9 Y (3 at 3.42 and 6 at 3.63 Å). C has 6 Y at 2.49 Å [CY₆ octahedron, angles 86 to 94°].", "The strongest bonds, judged by their lengths, form layers, and the shortest contact between those is Y–Y at 3.96 Å.", "Formation energy: −0.374 eV per atom, from hcp Y (space group P6_3/mmc, ferromagnetic in the lowest state that our search found in PBE0, unlike the real metal) and graphite (space group P6_3/mmc).", "Magnetism: no moments. r²SCAN puts a state with moments lower, but this is the lowest that PBE0 reached.", "r²SCAN had relaxed the crystal to 23.18 Å³ per atom.", "Band gap (PBE0): 0.53 eV, indirect, from a point near k = (0.25, 0.38, 1) to the zone-boundary point k = (0, 0.5, 1). The least direct gap is 0.76 eV, at the zone-boundary point k = (0.5, 0, 0.5). Here k is in the reciprocal axes of the conventional cell. On this structure r²SCAN has no gap."]}, "run_times": {"this_calculation": ["r²SCAN single point, 14 runs: from 4 s (3 atoms, 196 k-points, spin-polarised) to 19 s (3 atoms, 500 k-points, spin-polarised, light settings) on 4 vCPUs, summing to 2.0 min.", "r²SCAN relaxation, 2 runs (3 atoms): 4 s (500 k-points, 4 steps) and 9 s (578 k-points, spin-polarised, 6 steps) on 4 vCPUs (AMD EPYC).", "r²SCAN relaxation, 2 runs (3 atoms, 2,916 k-points, 4 steps): 6 s and 8 s (spin-polarised) on 16 vCPUs (AMD EPYC).", "PBE0 single point (3 atoms, 432 k-points, spin-polarised): 86 s on 16 vCPUs (AMD EPYC).", "PBE0 single point, 2 runs (3 atoms): 7 s (256 k-points) and 14 s (432 k-points) on 16 vCPUs (AMD EPYC).", "PBE0 relaxation (3 atoms, 432 k-points, spin-polarised, 6 steps): 4.8 min on 16 vCPUs (AMD EPYC).", "PBE0 relaxation (3 atoms, 432 k-points, 5 steps): 50 s on 16 vCPUs (AMD EPYC).", "r²SCAN single point with band energies (3 atoms, 784 k-points, bands at 300 k-points): 6 s on 4 vCPUs (AMD EPYC).", "PBE0 single point with band energies, 2 runs (3 atoms, 256 k-points): 16 s (bands at 5 k-points) and 20 s (bands at 6 k-points) on 16 vCPUs (Intel Xeon).", "Together these used 2.3 vCPU-hours."]}}